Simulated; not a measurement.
{"formula": "BaMgAgAl2", "space_group": "Imm2", "property": "orbital make-up of the electronic states", "method": {"name": "r²SCAN, with Löwdin's projections of the states", "program": "our DFT code", "known_error": "In our tests on 61 crystals, our DFT code and VASP agreed within 0.05 eV on a centre and 1 point on a share nine times in ten, but another choice of orbitals often changes a share by 10 to 60% of itself, and typically moves a centre by 0.1 eV, or by 0.3 for an early metal's d and 0.7 for a metal's p."}, "notes": ["Our DFT code projects the states on free atoms' orbitals, made orthogonal by Löwdin's method, and our own script averages over energy, so counts and shares are approximate.", "A shell's centre is the mean energy of the middle 80% of its filled states, over all its element's atoms, and its marks are the means around their 10% and 90% points. Its count includes its share of the bonds, so a formally empty shell has one too.", "Energies are from the Fermi level, and states are counted down to −12 eV, or −17 for Ba 5p and Al 3p. A shell may have gaps between its marks, so its centre is a mean and needn't be a level. Weight in a distant band can pull a mark far out, and the centre too.", "Densities of states are of both spins, and are converged to about 5%, except beside narrow peaks and in dips. Those at the Fermi level are averaged over about 0.1 eV, so beside a steep edge they take in its tail.", "The rest of the states lies in shells that aren't named, such as most elements' outer s, or in no orbital, as between the atoms. Most metals' empty p shells aren't projected on, so their neighbours' counts and shares take in part of that weight.", "The empty d shell of Ba is projected on for the shares, and not for the counts.", "The d shell of Ba is wide enough to take in part of the neighbours' states, so its weight at the Fermi level can be too high.", "These states are calculated without spin–orbit coupling, which would split Ba 5p."], "caution": "The crystal's structure or ground state is in some doubt; see the notes after the results.", "structure": {"cell": {"a": 4.551, "b": 4.71, "c": 11.688}, "sites": [["Ba", "2a", 0, 0, 0], ["Mg", "2b", 0, 0.5, 0.2516], ["Ag", "2a", 0, 0, 0.6173], ["Al", "2a", 0, 0, 0.3836], ["Al", "2b", 0, 0.5, 0.7513]], "relaxed_in": "r²SCAN", "starting_structure": "a calculated one from the Alexandria database"}, "values": {"filled_shells": {"Ba 5p": {"electrons_per_atom": 6.0, "centre_eV": -13.58, "lower_mark_eV": -13.7, "upper_mark_eV": -13.1}, "Ag 4d": {"electrons_per_atom": 9.8, "centre_eV": -5.23, "lower_mark_eV": -5.5, "upper_mark_eV": -4.7}, "Al 3p": {"electrons_per_atom": 2.8, "centre_eV": -2.09, "lower_mark_eV": -5.6, "upper_mark_eV": -0.4}}, "states_at_the_fermi_level_per_eV_per_atom": 0.47, "mean_states_per_eV_per_atom_in_ranges_from_the_fermi_level": {"−1.5 to 0 eV": 0.52, "−0.3 to 0 eV": 0.41, "0 to 0.3 eV": 0.52, "0 to 1.5 eV": 0.39}, "shares_at_the_fermi_level_percent": {"Al 3p": 41, "Ba 5d": 32, "Ag 4d": 2, "the rest": 25}, "states_at_the_fermi_level_per_eV_per_atom_of_its_element": {"Ba 5d": 0.75, "Ag 4d": 0.041, "Al 3p": 0.48}}, "ground_state": {"method": "r²SCAN", "program": "our DFT code", "energy_above_hull_meV_per_atom": 36, "magnetic_order": "ferromagnetic", "kind_of_order_is_decided_in_this_method": false}, "notes_on_the_results": {"notes": ["Within 1.5 eV of the Fermi level the density of states, per eV and atom and averaged over about 0.1 eV, is highest (0.65) at −0.75 eV. It stays above half of that from −1.93 to +0.88 eV, which reaches beyond those 1.5 eV. Within 1.5 eV of the Fermi level it is lowest (0.24) at +1.10 eV.", "The remaining notes are on the crystal's structure and ground state.", "The magnetic order is undecided, since no order with opposed spins was tried. DFT often gives a metal weak moments that the real one lacks, so this one's may not be real."]}, "run_times": {"this_property": ["Our DFT code, r²SCAN single point with density of states, 2 runs (5 atoms, 9×9×9 k-mesh, 16×16×16 k-mesh for the density of states, spin-polarised): 60 to 62 s each on 16 vCPUs (AMD EPYC).", "Of these, the runs added for the analysis of the shells (methods run: r²SCAN) used 17 vCPU-minutes.", "Of these, the runs added for the analysis of the Fermi level (methods run: r²SCAN) used 16 vCPU-minutes.", "A calculation may also rest on runs that weren't added for it."]}}